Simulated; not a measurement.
{"subject": "3C-SiC with Bi on 0.926% of the C sites (4.5×10²⁰ cm⁻³)", "series": ["Dopants on 0.926% of the C sites of 3C-SiC (4.5×10²⁰ cm⁻³)", "Bi on C in 3C-SiC"], "host": {"name": "3C-SiC", "space_group": "F-43m", "conventional_vectors_ang": {"a": [4.357, 0.0, 0.0], "b": [0.0, 0.0, 4.357], "c": [0.0, -4.357, 0.0]}, "about": "Its lattice was relaxed beforehand in our DFT code, with r²SCAN.", "conduction_edge_at": "X", "valence_edge_at": "Γ"}, "cell": {"about": "One neutral dopant in a periodic cell with the undoped lattice, so the dopants form an ordered array, all of them substitutional, with no pairs, clusters or compensating defects. It doesn't show whether so much can be dissolved, or how much of it would be active in a real sample. In particular, one neutral dopant can't form a negative DX centre by taking another's electron.", "formula": "Si108C107Bi", "nearest_dopants_apart_ang": 13.1, "vectors_ang": [[13.07, 0.0, 0.0], [0.0, 13.07, 0.0], [0.0, 0.0, 13.07]]}, "structure": {"method": "r²SCAN in VASP 6.6.1 (our patched build), on a k-mesh of 3×3×3, through Γ, with our own optimiser. PBEsol first relaxed 6 starts with no symmetry in a cell of 64 atoms: the dopant on its site, with its neighbours moved out or in, with a bond broken in either of two ways, and shaken. r²SCAN then relaxed the lowest few there, each with the symmetry that it nearly had, and the best once more with no symmetry and a bond stretched. The lowest, and up to three others that might be lower at this concentration, were then relaxed in this cell. A form with less symmetry is taken only if it's lower by about 0.03 eV. In r²SCAN, a dopant whose valence differs from the replaced atom's began with a moment, and unless one is given lost it, or was lower without it. A hybrid's own relaxation, which wasn't run, might trap a carrier that this leaves free.", "site": "C site, beside 4 Si", "point_group": "-43m", "keeps_the_site's_symmetry": true, "dopant's_move_ang": 0.0, "bonds_ang": ["Si 2.350", "Si 2.350", "Si 2.350", "Si 2.350"], "the_replaced_atom's_bonds_ang": ["Si 1.887", "Si 1.887", "Si 1.887", "Si 1.887"], "atoms_near_the_dopant_ang": ["Bi 0.000 0.000 0.000", "Si -1.357 1.357 1.357", "Si -1.357 -1.357 -1.357", "Si 1.357 1.357 -1.357", "Si 1.357 -1.357 1.357", "C 0.000 2.258 2.258", "C 0.000 2.258 -2.258", "C 0.000 -2.258 2.258", "C 0.000 -2.258 -2.258", "C 2.258 0.000 2.258", "C 2.258 0.000 -2.258", "C 2.258 2.258 0.000", "C 2.258 -2.258 0.000", "C -2.258 0.000 2.258", "C -2.258 0.000 -2.258", "C -2.258 2.258 0.000", "C -2.258 -2.258 0.000", "Si -1.095 1.095 -3.293", "Si -1.095 3.293 -1.095", "Si -1.095 -3.293 1.095", "Si -1.095 -1.095 3.293", "Si 1.095 1.095 3.293", "Si 1.095 3.293 1.095", "Si 1.095 -3.293 -1.095", "Si 1.095 -1.095 -3.293", "Si 3.293 1.095 1.095", "Si 3.293 -1.095 -1.095", "Si -3.293 1.095 -1.095", "Si -3.293 -1.095 1.095"]}, "lattice_strain": {"method": "r²SCAN in VASP 6.6.1 (our patched build): the doped cell's stress, less the undoped cell's and corrected for the plane waves' cutoff and the forces left on its atoms, over the host's stiffness. This is the strain that would free the cell, to first order, averaged over the dopant's orientations. It includes the free carriers' own effect. The bands below are at the undoped lattice, and the gap's further change is the undoped host's under this strain, in r²SCAN.", "known_error": "Against measured lattices, for 17 dopants in Si, Ge, diamond, GaAs, GaSb and two oxides, the median error in the strain over the dopants' density was 0.25 Å³, or 9%, with every sign right, which passed our check. In those oxides, Nb's in SrTiO₃ was 1% too large, and Sn's in In₂O₃ 37% too small. It has no layered host.", "mean_linear_strain_percent": 0.358, "linear_strain_over_the_dopants'_density_ang3": 8.0, "gap's_further_change_eV": 0.007}, "bands": {"method": "Each method is a self-consistent run in VASP 6.6.1 (our patched build) on the structure above, with a Gaussian smearing of 0.08 eV and no spin–orbit coupling. Our own script unfolds its orbitals by projecting them on the host's Bloch states. A doped cell's band edge is where most of the weight of the host's edge state has gone, so the dopant's own states may lie in the gap beyond it. Where the dopant splits degenerate states, an edge or valley is the mean of those that fold onto one k-point of the cell. Changes are from the same cell with no dopant, and an edge's own shift is against the mean potential at the cores of the host's atoms beyond the dopant's neighbours. A share on an atom is that of the weight within all the atoms' spheres. Carriers count as free where over half of their orbital (or 35%, if that gives a whole number of them) lies on the host's few states nearest the edge, or nearly all on its nearest dozen, and the edge itself holds some. Two filled orbitals that share one such state evenly count as one. The plane waves reach 430 eV, with the PAW files Bi_d_GW, C_GW and Si_GW. The undoped host's Fermi surface for that many carriers comes from fine k-meshes of its primitive cell, in the same method, at 0 K, and gives the rigid bands' values. The unfolded band's shift and slope at 2 pairs of k-points then give the values with the dopant, and those with the same carriers in a uniform background in its place. Those points lie away from the array's Bragg planes, on HSE06's surface for the nearest of 0.5, 1, 2 or 3 carriers in the cell. An ordered array also slows an orbital just by mixing in the host's states that it folds nearby, as a random alloy wouldn't. So the slope is divided by that which the same mixture of up to 14 of the nearest would have in the rigid bands. The Fermi level and the edges keep the array's repulsion between those states, except among nearly level ones, whose mean is taken. The optical mass is ne²/ε₀ωp², with ωp unscreened, so a measured plasma edge lies lower by about √ε∞. It has no enhancement by phonons. None of these functionals has the carriers' dynamical screening, which narrows a real doped crystal's gap, and only the hybrid has part of their exchange. The array folds host states near the conduction edge onto each other, and the dopant's self-consistent potential mixes them. The scattering potential is the root-mean-square matrix element between those that first become nearly level, about 0.00 eV from the edge and 1.44 Å⁻¹ apart, times the cell's volume. Where a second band is nearly level at the same wavevector, the mean includes the element with it too, which may be zero by symmetry. In the Born approximation the rate of scattering between them goes as its square. It isn't a mobility, and says nothing of scattering between other states. It's left out where the dopant mixes them strongly with further levels. Levels are from the doped cell's valence edge, and their ranges are over the k-points that were run. The dopant's own are the states with over a quarter of their weight on it, within the energies that were looked at. For these levels, an edge that isn't well defined is taken as the undoped cell's, aligned by the potential at the cores, or, in a cell with no free carriers or partly filled band, as its lowest empty level, if that is higher.", "known_error": "The masses missed our check against measured plasma energies: for 10 pairs of host and dopant, HSE06's median error was 32%, and the meta-GGAs' 19 to 34%. In HSE06, Mo in In₂O₃ got no mass, and counts as a miss. P in Ge was within 1%, Sn in In₂O₃ about 10% too light, C in GaAs 45% too heavy, and Nb in SrTiO₃ 65% too light. Two labs' masses for Al in ZnO themselves differ by a factor of 1.8. The rise of the absorption edge, or of the Fermi level over the valence edge, missed our check: for 10 donors in oxides and GaN, HSE06's was always above the measured one, by a median of 0.24 eV, or 82%, and the meta-GGAs' by 0.23 to 0.29 eV. It had the right order in 39 of the 41 pairs of one lab's samples that differ by over 0.05 eV. The gap's narrowing by carriers missed our check: for Si in β-Ga₂O₃ and Zn in GaAs, HSE06 gave only about 12% of that inferred from measurements, and the meta-GGAs about 5%. In our tests on F in ZnO and Al in Si, a cutoff of 620 eV with finer grids moved the meta-GGAs' change of gap, Fermi level and mass by at most 1%. For Al in 54 atoms of Si, a finer k-mesh moved HSE06's by 3%, 1% and under 1%. The array's shape matters. For 147 dopants in two shapes of cell, scaled to one concentration, r²SCAN's change of gap differed by a median of 0.012 eV (28% of it), and for one in ten by over 0.04 eV, or more than its own size. Between two shapes of cell, for 120 donors and acceptors in r²SCAN, the dopant's effect on the Fermi level differed by a median of 0.006 eV (2% of its depth), and for one in ten by over 0.04 eV (9%). Its effect on the mass differed by under 4% of the mass for nine in ten.", "r²SCAN, a meta-GGA": {"k_mesh": "4×4×4, shifted off Γ", "spin": "It was run without spin.", "outcome": "Each dopant gives 1 free electron to the host's conduction band, or 4.5×10²⁰ cm⁻³.", "undoped_gap_eV": 1.72, "conduction_edge": {"shift_eV": -0.054, "weight_kept_percent": 98, "on_the_dopant_percent": 1.4, "split_between": [{"shift_eV": -0.228, "weight_percent": 32}, {"shift_eV": 0.03, "weight_percent": 66}]}, "valence_edge": {"note": "It isn't well defined, since the dopant spreads its weight over levels that lie well apart.", "split_between": [{"shift_eV": -0.117, "weight_percent": 64}, {"shift_eV": 0.286, "weight_percent": 32}]}, "free_electrons": {"with_the_dopant": {"fermi_level_above_the_conduction_edge_eV": 0.232, "optical_mass_in_electron_masses": 0.323, "unscreened_plasma_energy_eV": 1.38}, "undoped_in_a_uniform_background": {"gap_change_eV": -0.004, "fermi_level_above_the_conduction_edge_eV": 0.305, "optical_mass_in_electron_masses": 0.326, "unscreened_plasma_energy_eV": 1.38}, "undoped_with_rigid_bands": {"fermi_level_above_the_conduction_edge_eV": 0.305, "optical_mass_in_electron_masses": 0.326, "unscreened_plasma_energy_eV": 1.38, "states_at_the_fermi_level_per_eV_cm3": 2.3e+21}, "rigid_bands'_change_with_spin_orbit_coupling": {"fermi_level's_depth_eV": -0.001, "optical_mass_percent": 0}}, "band_at_the_fermi_surface": {"slope_over_the_undoped_band's": 1.01, "at_each_pair_of_k_points": [1.01, 1.01], "with_only_the_seven_nearest_put_down_to_the_array": 1.0, "with_the_array's_own_slowing": 0.99, "weight_kept_percent": 72, "on_the_dopant_percent": 3.1, "mostly_in_its_shell": "s", "on_the_replaced_atom_when_undoped_percent": 0.3}, "scattering_potential_for_electrons_eV_ang3": 190.0, "impurity_bands_in_the_gap": [{"mean_eV": 0.19, "range_eV": [0.1, 0.29], "filled_percent": 100, "on_the_dopant_percent": 24, "on_its_neighbours_percent": 12, "can_hold_electrons": 6}], "energies_looked_at_eV": [-1.2, 5.2], "notes": ["The dopant's effect on the Fermi level's depth is uncertain. Against the uniform background it's -0.07 eV by the sampled k-points, but -0.04 eV by the two cells' own k-meshes, of a depth of 0.23 eV."]}, "TASK, a meta-GGA made for band gaps": {"k_mesh": "4×4×4, shifted off Γ", "spin": "It was run without spin.", "outcome": "Each dopant gives 1 free electron to the host's conduction band, or 4.5×10²⁰ cm⁻³.", "undoped_gap_eV": 1.99, "conduction_edge": {"shift_eV": -0.069, "weight_kept_percent": 97, "on_the_dopant_percent": 1.4, "split_between": [{"shift_eV": -0.273, "weight_percent": 32}, {"shift_eV": 0.029, "weight_percent": 66}]}, "valence_edge": {"note": "It isn't well defined, since the dopant spreads its weight over levels that lie well apart.", "split_between": [{"shift_eV": -0.12, "weight_percent": 65}, {"shift_eV": 0.32, "weight_percent": 31}]}, "free_electrons": {"with_the_dopant": {"fermi_level_above_the_conduction_edge_eV": 0.231, "optical_mass_in_electron_masses": 0.304, "unscreened_plasma_energy_eV": 1.43}, "undoped_in_a_uniform_background": {"gap_change_eV": -0.014, "fermi_level_above_the_conduction_edge_eV": 0.325, "optical_mass_in_electron_masses": 0.307, "unscreened_plasma_energy_eV": 1.42}, "undoped_with_rigid_bands": {"fermi_level_above_the_conduction_edge_eV": 0.324, "optical_mass_in_electron_masses": 0.307, "unscreened_plasma_energy_eV": 1.42, "states_at_the_fermi_level_per_eV_cm3": 2.2e+21}}, "band_at_the_fermi_surface": {"slope_over_the_undoped_band's": 1.01, "at_each_pair_of_k_points": [1.01, 1.02], "with_only_the_seven_nearest_put_down_to_the_array": 1.0, "with_the_array's_own_slowing": 0.98, "weight_kept_percent": 68, "on_the_dopant_percent": 3.2, "mostly_in_its_shell": "s", "on_the_replaced_atom_when_undoped_percent": 0.3}, "scattering_potential_for_electrons_eV_ang3": 220.0, "impurity_bands_in_the_gap": [{"mean_eV": 0.22, "range_eV": [0.13, 0.32], "filled_percent": 100, "on_the_dopant_percent": 25, "on_its_neighbours_percent": 12, "can_hold_electrons": 6}], "dopant's_own_levels": [{"shell": "p", "lies": "in the gap", "mean_eV": 0.17, "range_eV": [0.13, 0.24], "filled_percent": 100, "on_the_dopant_percent": 27}], "energies_looked_at_eV": [-1.2, 5.4], "notes": ["The dopant's effect on the Fermi level's depth is uncertain. Against the uniform background it's -0.09 eV by the sampled k-points, but -0.05 eV by the two cells' own k-meshes, of a depth of 0.23 eV.", "The mass with the dopant is rough, and may change much with the cell, since the band keeps only 68% of its weight at the sampled k-points."]}, "LAK, a meta-GGA made for gaps and bonding": {"k_mesh": "4×4×4, shifted off Γ", "spin": "It was run without spin.", "outcome": "Each dopant gives 1 free electron to the host's conduction band, or 4.5×10²⁰ cm⁻³.", "undoped_gap_eV": 2.135, "conduction_edge": {"shift_eV": -0.08, "weight_kept_percent": 97, "on_the_dopant_percent": 1.5, "split_between": [{"shift_eV": -0.297, "weight_percent": 31}, {"shift_eV": 0.023, "weight_percent": 66}]}, "valence_edge": {"note": "It isn't well defined, since the dopant spreads its weight over levels that lie well apart.", "split_between": [{"shift_eV": -0.111, "weight_percent": 68}, {"shift_eV": 0.345, "weight_percent": 28}]}, "free_electrons": {"with_the_dopant": {"fermi_level_above_the_conduction_edge_eV": 0.179, "optical_mass_in_electron_masses": 0.332, "unscreened_plasma_energy_eV": 1.36}, "undoped_in_a_uniform_background": {"gap_change_eV": -0.015, "fermi_level_above_the_conduction_edge_eV": 0.296, "optical_mass_in_electron_masses": 0.335, "unscreened_plasma_energy_eV": 1.36}, "undoped_with_rigid_bands": {"fermi_level_above_the_conduction_edge_eV": 0.295, "optical_mass_in_electron_masses": 0.336, "unscreened_plasma_energy_eV": 1.36, "states_at_the_fermi_level_per_eV_cm3": 2.4e+21}}, "band_at_the_fermi_surface": {"slope_over_the_undoped_band's": 1.01, "at_each_pair_of_k_points": [1.01, 1.02], "with_only_the_seven_nearest_put_down_to_the_array": 0.99, "with_the_array's_own_slowing": 0.95, "weight_kept_percent": 60, "on_the_dopant_percent": 3.6, "mostly_in_its_shell": "s", "on_the_replaced_atom_when_undoped_percent": 0.2}, "scattering_potential_for_electrons_eV_ang3": 240.0, "impurity_bands_in_the_gap": [{"mean_eV": 0.25, "range_eV": [0.18, 0.35], "filled_percent": 100, "on_the_dopant_percent": 25, "on_its_neighbours_percent": 13, "can_hold_electrons": 6}], "dopant's_own_levels": [{"shell": "p", "lies": "in the gap", "mean_eV": 0.22, "range_eV": [0.18, 0.29], "filled_percent": 100, "on_the_dopant_percent": 27}], "energies_looked_at_eV": [-1.2, 5.6], "notes": ["The dopant's effect on the Fermi level's depth is uncertain. Against the uniform background it's -0.12 eV by the sampled k-points, but -0.06 eV by the two cells' own k-meshes, of a depth of 0.18 eV.", "The mass with the dopant is rough, and may change much with the cell, since the band keeps only 60% of its weight at the sampled k-points."]}, "no_result": {"HSE06": "It wasn't run in this cell."}, "agreement": "The methods agree on the number of free carriers. Against the rigid bands', the optical mass changes by no more than 8% in r²SCAN, TASK and LAK."}, "run_times": ["PBEsol relaxation of a doped cell in VASP, 6 runs (64 atoms): 144 to 292 s each on 8 vCPUs (AMD EPYC, Intel Xeon).", "r²SCAN relaxation of a doped cell in VASP (64 atoms): 639 s on 16 vCPUs (AMD EPYC).", "r²SCAN relaxation of a doped cell in VASP, 2 runs (64 to 216 atoms): 1,786 to 2,744 s each on 32 vCPUs (AMD EPYC).", "r²SCAN bands of the doped cell in VASP (216 atoms): 1,302 s on 32 vCPUs (AMD EPYC).", "r²SCAN stress of the doped cell in VASP (216 atoms): 1,408 s on 32 vCPUs (AMD EPYC).", "r²SCAN stress of the undoped cell in VASP (216 atoms): 1,620 s on 32 vCPUs (AMD EPYC).", "r²SCAN bands of the undoped cell in VASP (216 atoms): 1,321 s on 32 vCPUs (AMD EPYC).", "r²SCAN bands of the undoped cell with carriers in a uniform background in VASP (216 atoms): 1,504 s on 32 vCPUs (AMD EPYC).", "TASK bands of the doped cell in VASP (216 atoms): 1,132 s on 32 vCPUs (AMD EPYC).", "TASK bands of the undoped cell in VASP (216 atoms): 814 s on 32 vCPUs (AMD EPYC).", "TASK bands of the undoped cell with carriers in a uniform background in VASP (216 atoms): 1,778 s on 32 vCPUs (AMD EPYC).", "LAK bands of the doped cell in VASP (216 atoms): 1,630 s on 32 vCPUs (AMD EPYC).", "LAK bands of the undoped cell in VASP (216 atoms): 1,505 s on 32 vCPUs (AMD EPYC).", "LAK bands of the undoped cell with carriers in a uniform background in VASP (216 atoms): 1,696 s on 32 vCPUs (Intel Xeon)."]}